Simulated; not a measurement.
{"formula": "BaPb2S3", "space_group": "Immm", "property": "relaxed structure and formation energy", "method": {"name": "r²SCAN+rVV10", "program": "dft"}, "notes": ["A learned potential took the relaxation's first steps, and DFT finished it. No distortion of lower symmetry was looked for, except any that an order of spins or orbitals brings, so the crystal may be unstable against one.", "The values with spin–orbit coupling rest on a further run, with no atom moved. All the others leave it out. In our tests on four compounds of Pb, formation energies lay 0.12 eV per atom below measured enthalpies on average without the coupling, and 0.03 below with it.", "The hull is built from a list of measured and predicted phases of these elements, in the same method. Most of those were relaxed by a learned potential and then loosely by DFT, which in a few left the potential's cell as it was.", "Without spin–orbit coupling, which lowers free atoms of Tl, Pb, Bi and Po, the cohesive energy is too high.", "A label such as S1 counts that element's sites, in the structure's order.", "The formation energy is relative to bcc Ba, fcc Pb and orthorhombic S₈.", "Our list of phases has no other structure of this formula, so none was compared.", "Without spin–orbit coupling, the gap in r²SCAN+rVV10 of a compound of Pb, Bi or Po can be far wider than the real one, as it is in PbTe and Bi₂Te₃.", "With spin–orbit coupling a gap in r²SCAN+rVV10 is usually too narrow, so it needn't be nearer the real one than the gap without."], "values": {"formation_energy_eV_per_atom": -1.253, "energy_above_hull_meV_per_atom": 10, "cohesive_energy_eV_per_atom": 4.2, "band_gap_eV": 1.86, "gap_is_direct": false, "least_direct_gap_eV": 1.93, "density_g_per_cm3": 6.33, "volume_Å3_per_atom": 28.31, "magnetic_order": "none", "formation_energy_with_spin_orbit_eV_per_atom": -1.17, "band_gap_with_spin_orbit_eV": 1.19, "least_direct_gap_with_spin_orbit_eV": 1.19, "dimensions_of_bonding": 3, "is_polar": false, "nearest_neighbours_Å": {"Pb–S": 2.96, "Ba–S": 3.05}, "neighbours": {"Ba": "6 S (2 at 3.05 and 4 at 3.13 Å) [BaS₆ octahedron, angles 87 to 93°]", "Pb": "6 S (2 at 2.96 and 4 at 3.05 Å) [PbS₆ octahedron]", "S1": "4 Pb at 3.05 Å and 2 Ba at 3.05 Å", "S2": "4 Pb (2 at 2.96 and 2 at 3.05 Å) and 2 Ba at 3.13 Å"}, "lowest_mixture_of_other_formulas": [{"formula": "PbS", "space_group": "Fm-3m", "share_of_atoms": 0.556, "formation_energy_eV_per_atom": -0.671, "structure_is_from": "the Materials Project"}, {"formula": "Ba3PbS4", "space_group": "Cmcm", "share_of_atoms": 0.444, "formation_energy_eV_per_atom": -2.004, "structure_is_by_analogy": true}], "energy_above_that_mixture_meV_per_atom": 10}, "structure": {"cell": {"a": 4.299, "b": 6.104, "c": 12.947}, "sites": [["Ba", "2a", 0, 0, 0], ["Pb", "4i", 0, 0, 0.3332], ["S", "2d", 0.5, 0, 0.5], ["S", "4j", 0.5, 0, 0.176]], "relaxed_in": "r²SCAN+rVV10", "before_relaxation": {"source": "a calculated one from the Alexandria database", "space_group": "Immm", "cell": {"a": 4.343, "b": 6.166, "c": 13.075}, "sites": [["Ba", "2a", 0, 0, 0], ["Pb", "4i", 0, 0, 0.3331], ["S", "2d", 0.5, 0, 0.5], ["S", "4j", 0.5, 0, 0.1757]]}}, "notes_on_the_results": {"notes": ["Through its 6 S, Ba shares edges with 2 Ba and 10 Pb, and corners with 2 Ba (Ba–S–Ba 180°) and 4 Pb. Through its 6 S, Pb shares edges with 5 Ba and 7 Pb, and corners with 2 Ba and 4 Pb (Pb–S–Pb 176 to 180°).", "The relaxed crystal is itself among the listed phases, one from Alexandria.", "No moments survive from a start with parallel spins.", "The band gap is indirect, from the zone-boundary point k = (0.5, 0.5, 0.5) to the zone-boundary point k = (0.5, 0.5, 0). At their nearest, the two edges' k-points lie 0.24 Å⁻¹ apart. The least direct gap lies at a point near k = (0, 0.56, 0). Here k is in the reciprocal axes of the conventional cell."], "on_the_method": {"known_error": "On compounds with a large volume per atom in our tests, it missed measured formation enthalpies by 0.06 eV per atom and volumes by 1.7% on average. Its competing phases and elements may have used any of our builds. Put on one zero, their energies agreed within 0.13 meV per atom in nine of ten, but about one magnetic run in fifty ended in another state."}}, "run_times": {"relaxation_and_ground_state": ["The learned potential PET-MAD, first guess at the structure, which DFT may not use (6 atoms): 10 s on 4 vCPUs (AMD EPYC).", "r²SCAN+rVV10 single point, 2 runs (6 atoms, 48 k-points): 8 s (spin-polarised) and 8 s on 4 vCPUs (Intel Xeon).", "r²SCAN+rVV10 relaxation (6 atoms, 48 k-points, 6 steps): 16 s on 4 vCPUs (Intel Xeon).", "r²SCAN+rVV10 relaxation (6 atoms, 240 k-points, 5 steps): 7 s on 16 vCPUs (Intel Xeon).", "r²SCAN+rVV10 single point with band energies, 3 runs (6 atoms, 72 k-points): from 11 s (bands at 31 k-points) to 17 s (bands at 79 k-points) on 4 vCPUs (Intel Xeon), summing to 40 s.", "r²SCAN+rVV10+SOC single point with band energies (6 atoms, 48 k-points, bands at 11 k-points): 11 s on 4 vCPUs (Intel Xeon).", "r²SCAN+rVV10+SOC single point with band energies (6 atoms, 48 k-points, with a search for the band edges over many further k-points): 7 s on 16 vCPUs (Intel Xeon).", "Together these used 9.9 vCPU-minutes."]}}